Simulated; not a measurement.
{"formula": "Ca3Fe2Si3O12", "space_group": "Ia-3d", "property": "refractive index and optical absorption", "method": {"name": "r²SCAN+U by independent particles, moved to HSE06's gap, without excitons, local fields, phonons or spin–orbit coupling", "program": "dft", "known_error": "We have no test on magnets, and in our tests on 54 other crystals with direct gaps over 1.2 eV, it missed the refractive index measured below the gap by 3% on average."}, "notes": ["In a magnet one shift for all transitions is crude, and those within an ion's own shell, which colour many such crystals, are missing.", "The onsets share the error of HSE06's gap. In our tests on 44 magnetic insulators of 3d metals, HSE06 missed the measured gap, mostly an edge of absorption, by 0.7 eV on average, and was usually too wide.", "The remaining notes are on the crystal's structure and ground state.", "In our tests on oxides, the gap in r²SCAN with a U missed measured ones by 0.5 eV on average, and was about as often too wide as too narrow.", "r²SCAN+U can choose the wrong magnetic order, or give one to a crystal that really has none."], "values": {"refractive_index_at_long_wavelengths": 1.84, "electronic_permittivity": 3.39, "refractive_index_at_589_nm": 1.88, "abbe_number": 29, "onset_of_direct_absorption_at_1_per_μm_eV": 4.07, "onset_above_band_gap_eV": 0.14, "onset_of_direct_absorption_at_10_per_μm_eV": 4.44, "direct_absorption_at_589_nm_per_μm": 0, "efficiency_of_an_ideal_solar_cell_0.5_μm_thick_by_direct_absorption_percent": 0.0}, "measured": ["The measured refractive index is 1.887, for white light, by immersion in oils, on a powder (Swanson et al., NBS Circular 539, 1960).", "An index that is measured with visible or near-infrared light lies above its long-wavelength limit, and the more so the nearer the light is to the gap.", "Measured: refractive index 1.88 (demantoid garnet, at 589 nm, natural gem).", "Measured: refractive index 1.888 (andradite, at 589 nm)."], "structure": {"cell": {"a": 12.071}, "sites": [["Ca", "24c", 0.125, 0, 0.25], ["Fe", "16a", 0, 0, 0], ["Si", "24d", 0.375, 0, 0.25], ["O", "96h", 0.0395, 0.049, 0.6558]], "relaxed_in": "r²SCAN+U (U = 2.5 eV on Fe)", "starting_structure": "a measured one from the Crystallography Open Database"}, "ground_state": {"method": "r²SCAN+U", "program": "dft", "energy_above_hull_meV_per_atom": 0, "magnetic_order": "antiferromagnetic"}, "notes_on_the_results": {"notes": ["Every transition is moved up by 1.09 eV, which makes the least direct gap 3.97 eV, as in HSE06. The band gap in HSE06 is 3.93 eV, and without phonons nothing is absorbed between the two.", "The transition across r²SCAN+U's least direct gap is forbidden or nearly so: its Kane energy 2|p|²/m is under 0.01 eV. The first transition at that point whose mean Kane energy is 1 eV or more lies 0.55 eV higher.", "Up to 11 eV, the mean ε₂, smoothed, has peaks of 1.8 at 4.8 eV, 2.5 at 5.7 eV and 1.1 at 7.7 eV."]}, "run_times": {"this_property": ["HSE06 single point with band energies (160 atoms, 4 k-points, bands at 1 k-point, spin-polarised): 3.6 min on 32 vCPUs (AMD EPYC).", "r²SCAN+U single point with independent-particle optics (160 atoms, 32 k-points, 607 empty bands, spin-polarised): 2.6 h on 32 vCPUs (AMD EPYC).", "r²SCAN+U single point with independent-particle optics (160 atoms, 32 k-points, 1 k-point for the optics, 428 empty bands, spin-polarised): 16 min on 16 vCPUs (AMD EPYC).", "Together these used 89 vCPU-hours."]}}